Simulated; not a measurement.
{"material": "amorphous Mg₀.₉Nb₀.₁O₁.₁₅ on 4H-SiC", "family": "amorphous insulators on GaN and silicon carbide", "design": {"channel": "4H-SiC", "host": "Mg", "guest": "Nb", "share": 0.1, "nitrogen": 0}, "what": "one cell of amorphous Mg₀.₉Nb₀.₁O₁.₁₅", "formula": "Mg52Nb6O67", "method": "Quenched from the melt with the learned potential PET-MAD, which also gave the vibrations, and relaxed with its cell in r²SCAN (our DFT code). The gap with vibrations is from one snapshot, so its difference from the gap at rest is noisy. A gap is at Γ. It passes over one filled level for every 20 anions, and up to as many empty ones that are spread over fewer than ten atoms. The optical permittivity is from r²SCAN in VASP.", "check_against_measurements": {"summary": "Barriers for holes were compared with 18 photoemission values from three groups, mostly of simple oxides on GaN. A change of insulator within one group's values was 0.63 eV off, against 1.03 eV for predicting no change, but among the metal oxides alone it was hardly better than predicting no change. Barriers for electrons failed the same check (1.6 eV off, no better than no change), and oxynitrides, the interface's own dipole and the other properties are unchecked.", "properties": {"barrier for holes": {"bar": "missed, with an error in a change of 0.63 eV, where 0.5 was allowed and predicting no change gives 1.03", "least_change_taken_as_resolved": "0.65 eV"}}, "failed": {"barrier for electrons": "an error in a change of 1.63 eV, against a bar of 0.50 and 1.60 for predicting no change"}}, "known_limit": "Against 12 measured cases on GaN and SiC, ten of this method's conduction edges were within about 0.8 eV, as often high as low. MgO's was about 3 eV too low, and that of an oxide of Al and Ti 1.5 eV too high. So a change in the barrier for electrons between insulators was no better than predicting none.", "caveats": ["By our own rule, a cell is partly crystallised if its cations' strongest Bragg peak is over half a perfect crystal's. Glassy ones have 0.15 to 0.4 of it, and some lie between.", "The hybrid's gaps of these glasses can miss those of real films by about 2 eV either way. Silica's is 9.9 eV against a measured 8.9 (Afanas'ev and Stesmans, 2000), and MgO's barriers on GaN are 2.3 eV for holes and 0.1 for electrons, against a measured 1.2 and 2.8 (Supardan and colleagues, 2019)."], "quench_ps": 14.7, "partly_crystallised": false, "density_g_cm3": 3.197, "optical_permittivity_zz": 3.088, "gap_ev": {"r2scan": 3.612, "hse06": 4.615, "dielectric_dependent_pbe0": 6.04, "dielectric_dependent_pbe0_with_vibrations": 5.732}, "cations": {"Mg": {"anions_around": 4.615, "median_bond_angstrom": 2.023}, "Nb": {"anions_around": 5.333, "median_bond_angstrom": 1.961}}, "largest_force_left_ev_angstrom": 0.038, "structure_from_learned_potential": {"lattice_angstrom": [[11.458, 0.0, 0.0], [0.0, 11.458, 0.0], [0.0, 0.0, 11.458]], "sites_fractional": [["O", 0.7699, 0.2115, 0.6201], ["O", 0.647, 0.2554, 0.1997], ["O", 0.5457, 0.8306, 0.5054], ["Nb", 0.5742, 0.2202, 0.5122], ["Mg", 0.8333, 0.097, 0.4922], ["Mg", 0.8758, 0.5786, 0.3927], ["Mg", 0.1831, 0.5709, 0.2155], ["Mg", 0.0075, 0.7421, 0.1601], ["O", 0.2527, 0.4454, 0.3147], ["O", 0.5308, 0.2733, 0.6641], ["Mg", 0.2077, 0.7914, 0.7042], ["Mg", 0.4444, 0.5952, 0.2228], ["Mg", 0.1032, 0.1511, 0.8667], ["O", 0.9033, 0.6004, 0.8609], ["O", 0.2928, 0.8965, 0.0942], ["O", 0.9882, 0.0944, 0.5658], ["O", 0.3234, 0.5826, 0.0824], ["Mg", 0.099, 0.3602, 0.3149], ["Mg", 0.6387, 0.6109, 0.721], ["Mg", 0.7542, 0.5071, 0.9042], ["O", 0.988, 0.8199, 0.9824], ["Mg", 0.5946, 0.3358, 0.8225], ["Mg", 0.5458, 0.0881, 0.9194], ["Mg", 0.8983, 0.9599, 0.9107], ["O", 0.4276, 0.4147, 0.8275], ["Mg", 0.8371, 0.7269, 0.97], ["Mg", 0.5313, 0.1321, 0.2117], ["Mg", 0.8325, 0.2249, 0.9508], ["O", 0.4645, 0.4043, 0.1694], ["O", 0.0282, 0.9136, 0.2121], ["O", 0.6255, 0.3743, 0.4642], ["O", 0.6964, 0.453, 0.7543], ["O", 0.6944, 0.1549, 0.4045], ["Mg", 0.9832, 0.4161, 0.846], ["O", 0.723, 0.6562, 0.3991], ["Mg", 0.3147, 0.0661, 0.0528], ["O", 0.802, 0.4138, 0.2113], ["O", 0.3338, 0.9194, 0.6639], ["Mg", 0.4588, 0.4257, 0.6548], ["Mg", 0.1825, 0.4771, 0.0028], ["O", 0.8655, 0.4038, 0.9888], ["O", 0.1504, 0.7165, 0.2844], ["O", 0.9669, 0.2453, 0.8416], ["Mg", 0.7336, 0.9915, 0.0852], ["Mg", 0.4475, 0.8111, 0.3616], ["Mg", 0.1428, 0.9061, 0.9579], ["Mg", 0.2241, 0.2572, 0.5794], ["O", 0.1428, 0.0965, 0.0286], ["Mg", 0.7644, 0.3851, 0.6102], ["O", 0.2188, 0.2058, 0.7458], ["O", 0.6817, 0.6655, 0.8917], ["O", 0.4497, 0.2205, 0.4042], ["O", 0.0016, 0.5069, 0.2851], ["O", 0.0714, 0.6017, 0.0724], ["Nb", 0.884, 0.908, 0.3184], ["O", 0.1104, 0.859, 0.5602], ["O", 0.4239, 0.6266, 0.3974], ["Nb", 0.9359, 0.4845, 0.1298], ["Mg", 0.2974, 0.5309, 0.4676], ["O", 0.3005, 0.4139, 0.5956], ["Mg", 0.0846, 0.7356, 0.4475], ["Mg", 0.0101, 0.0842, 0.1597], ["Mg", 0.2017, 0.8706, 0.2417], ["O", 0.8735, 0.081, 0.0417], ["O", 0.8479, 0.6406, 0.1238], ["Nb", 0.6033, 0.8153, 0.8755], ["O", 0.7817, 0.9257, 0.4598], ["Mg", 0.0708, 0.6744, 0.9018], ["O", 0.6746, 0.1933, 0.8755], ["O", 0.1005, 0.1998, 0.2558], ["O", 0.9301, 0.4527, 0.687], ["O", 0.3517, 0.1646, 0.1933], ["O", 0.5049, 0.9884, 0.3012], ["O", 0.7466, 0.875, 0.955], ["Mg", 0.4427, 0.6979, 0.5803], ["O", 0.6127, 0.4312, 0.9877], ["O", 0.5386, 0.7581, 0.7322], ["O", 0.5794, 0.0601, 0.579], ["Mg", 0.0751, 0.1453, 0.4236], ["Mg", 0.3505, 0.0737, 0.3519], ["Nb", 0.6324, 0.4073, 0.1483], ["O", 0.0706, 0.3835, 0.1073], ["Mg", 0.6888, 0.7028, 0.2344], ["O", 0.8476, 0.417, 0.4596], ["O", 0.1318, 0.5086, 0.8443], ["O", 0.9341, 0.7584, 0.3592], ["O", 0.7639, 0.8774, 0.2128], ["Mg", 0.7572, 0.316, 0.3538], ["Mg", 0.0095, 0.9535, 0.6652], ["Mg", 0.9962, 0.4278, 0.5336], ["O", 0.3796, 0.1089, 0.8984], ["Mg", 0.417, 0.4437, 0.0031], ["Mg", 0.2469, 0.5196, 0.7214], ["Mg", 0.1852, 0.2453, 0.1138], ["Mg", 0.7128, 0.775, 0.5148], ["O", 0.3016, 0.905, 0.3694], ["O", 0.5891, 0.9696, 0.8012], ["O", 0.4847, 0.8093, 0.9796], ["Mg", 0.2818, 0.0443, 0.7652], ["Mg", 0.9195, 0.1738, 0.697], ["O", 0.2185, 0.7643, 0.8831], ["O", 0.2782, 0.6527, 0.6156], ["Mg", 0.5901, 0.5478, 0.4298], ["O", 0.2791, 0.337, 0.0017], ["O", 0.2387, 0.1144, 0.4792], ["Nb", 0.9264, 0.6275, 0.6876], ["Mg", 0.6178, 0.983, 0.4271], ["O", 0.6141, 0.5426, 0.241], ["Mg", 0.243, 0.9512, 0.5206], ["Mg", 0.3282, 0.7422, 0.0071], ["O", 0.5198, 0.753, 0.2151], ["O", 0.8624, 0.0158, 0.7546], ["Mg", 0.5035, 0.923, 0.6527], ["Mg", 0.3305, 0.2724, 0.8528], ["O", 0.569, 0.0325, 0.0759], ["O", 0.0302, 0.7394, 0.7345], ["Mg", 0.7003, 0.0886, 0.7287], ["Mg", 0.4835, 0.8974, 0.1407], ["Mg", 0.3671, 0.3191, 0.2811], ["O", 0.5393, 0.5606, 0.5955], ["O", 0.9209, 0.0699, 0.3365], ["O", 0.1156, 0.9882, 0.8069], ["O", 0.7822, 0.6935, 0.6504], ["O", 0.0946, 0.3124, 0.4783], ["O", 0.0005, 0.6039, 0.5313]]}, "structure_after_r2scan": {"lattice_angstrom": [[11.547, -0.046, -0.062], [-0.046, 11.442, -0.046], [-0.062, -0.046, 11.374]], "sites_fractional": [["O", 0.7691, 0.2119, 0.6212], ["O", 0.6428, 0.2588, 0.2066], ["O", 0.5472, 0.8295, 0.5062], ["Nb", 0.5742, 0.2197, 0.5141], ["Mg", 0.8326, 0.0979, 0.4913], ["Mg", 0.8734, 0.5776, 0.3909], ["Mg", 0.1844, 0.5706, 0.213], ["Mg", 0.0074, 0.7413, 0.1636], ["O", 0.2533, 0.4443, 0.3124], ["O", 0.5293, 0.2715, 0.6658], ["Mg", 0.205, 0.7942, 0.7032], ["Mg", 0.4453, 0.5949, 0.2226], ["Mg", 0.106, 0.1503, 0.8629], ["O", 0.903, 0.6015, 0.8608], ["O", 0.2927, 0.8966, 0.0946], ["O", 0.9872, 0.0973, 0.5658], ["O", 0.3218, 0.5835, 0.0817], ["Mg", 0.0996, 0.3601, 0.3124], ["Mg", 0.6385, 0.6097, 0.722], ["Mg", 0.7554, 0.508, 0.9053], ["O", 0.9881, 0.8221, 0.9815], ["Mg", 0.5976, 0.3358, 0.8249], ["Mg", 0.5473, 0.0889, 0.9208], ["Mg", 0.8959, 0.96, 0.9125], ["O", 0.4342, 0.4105, 0.8327], ["Mg", 0.8376, 0.7281, 0.9708], ["Mg", 0.5321, 0.132, 0.216], ["Mg", 0.8358, 0.2255, 0.9519], ["O", 0.4639, 0.4065, 0.1683], ["O", 0.0291, 0.9142, 0.2157], ["O", 0.6276, 0.3732, 0.4678], ["O", 0.6973, 0.4525, 0.7538], ["O", 0.6923, 0.1518, 0.405], ["Mg", 0.9822, 0.4156, 0.8441], ["O", 0.7228, 0.6558, 0.4023], ["Mg", 0.3143, 0.0659, 0.0528], ["O", 0.8015, 0.4144, 0.2082], ["O", 0.3349, 0.9185, 0.6621], ["Mg", 0.4573, 0.4245, 0.659], ["Mg", 0.1804, 0.4771, 0.0001], ["O", 0.8695, 0.4043, 0.986], ["O", 0.1512, 0.7156, 0.2838], ["O", 0.9698, 0.2439, 0.8427], ["Mg", 0.734, 0.9932, 0.0866], ["Mg", 0.4472, 0.8117, 0.3623], ["Mg", 0.1426, 0.9067, 0.9552], ["Mg", 0.2246, 0.2583, 0.5781], ["O", 0.1432, 0.0938, 0.026], ["Mg", 0.7654, 0.3859, 0.6089], ["O", 0.2215, 0.2057, 0.7442], ["O", 0.6814, 0.6655, 0.8938], ["O", 0.4495, 0.2217, 0.4051], ["O", 0.0013, 0.5065, 0.2862], ["O", 0.0703, 0.6021, 0.0705], ["Nb", 0.8847, 0.9079, 0.3194], ["O", 0.1072, 0.8614, 0.5564], ["O", 0.4241, 0.6257, 0.3972], ["Nb", 0.9368, 0.4851, 0.1295], ["Mg", 0.2985, 0.53, 0.4653], ["O", 0.3007, 0.4154, 0.5961], ["Mg", 0.0827, 0.7337, 0.4458], ["Mg", 0.0102, 0.0821, 0.1596], ["Mg", 0.202, 0.8704, 0.2419], ["O", 0.8737, 0.0817, 0.0433], ["O", 0.8502, 0.6399, 0.1234], ["Nb", 0.6023, 0.8145, 0.8776], ["O", 0.7843, 0.9243, 0.4618], ["Mg", 0.0692, 0.6758, 0.9015], ["O", 0.6773, 0.1932, 0.8773], ["O", 0.1011, 0.1984, 0.2543], ["O", 0.9287, 0.4514, 0.6848], ["O", 0.353, 0.1639, 0.1932], ["O", 0.5043, 0.988, 0.3036], ["O", 0.7467, 0.8755, 0.9561], ["Mg", 0.4417, 0.697, 0.5805], ["O", 0.6189, 0.4309, 0.9886], ["O", 0.5383, 0.7568, 0.7328], ["O", 0.5812, 0.0592, 0.5806], ["Mg", 0.0743, 0.1462, 0.4232], ["Mg", 0.3508, 0.0741, 0.353], ["Nb", 0.6324, 0.4094, 0.1504], ["O", 0.0728, 0.3855, 0.1095], ["Mg", 0.6873, 0.7048, 0.2375], ["O", 0.8467, 0.4148, 0.4561], ["O", 0.1295, 0.5096, 0.8407], ["O", 0.934, 0.7558, 0.3537], ["O", 0.7641, 0.8775, 0.2133], ["Mg", 0.7548, 0.3127, 0.3515], ["Mg", 0.0092, 0.9554, 0.6634], ["Mg", 0.9942, 0.4274, 0.5304], ["O", 0.3817, 0.1085, 0.8992], ["Mg", 0.4135, 0.4442, 0.0046], ["Mg", 0.2379, 0.5241, 0.7139], ["Mg", 0.1825, 0.2455, 0.1113], ["Mg", 0.7127, 0.7754, 0.5179], ["O", 0.303, 0.9046, 0.3704], ["O", 0.5904, 0.9689, 0.8033], ["O", 0.4841, 0.8085, 0.9812], ["Mg", 0.2847, 0.0449, 0.7629], ["Mg", 0.9177, 0.1746, 0.6974], ["O", 0.2173, 0.7638, 0.8822], ["O", 0.2748, 0.6555, 0.6111], ["Mg", 0.5899, 0.5469, 0.4319], ["O", 0.2757, 0.3369, 0.9997], ["O", 0.2376, 0.1143, 0.4785], ["Nb", 0.9249, 0.6271, 0.6877], ["Mg", 0.6196, 0.9818, 0.428], ["O", 0.614, 0.5443, 0.2431], ["Mg", 0.2415, 0.9511, 0.5196], ["Mg", 0.3274, 0.743, 0.0068], ["O", 0.5201, 0.7534, 0.2162], ["O", 0.8629, 0.016, 0.7551], ["Mg", 0.5038, 0.9226, 0.6532], ["Mg", 0.3328, 0.2715, 0.8532], ["O", 0.5708, 0.0336, 0.0782], ["O", 0.0299, 0.7397, 0.7324], ["Mg", 0.7011, 0.0877, 0.7302], ["Mg", 0.4845, 0.8981, 0.1417], ["Mg", 0.3686, 0.3192, 0.2786], ["O", 0.5358, 0.5591, 0.5972], ["O", 0.9193, 0.0709, 0.336], ["O", 0.1213, 0.9866, 0.8015], ["O", 0.7811, 0.6922, 0.6524], ["O", 0.0956, 0.3144, 0.4774], ["O", 0.997, 0.6039, 0.5303]]}, "run_times": ["r²SCAN and HSE06 on the channel's crystal in our DFT code (8 atoms): 8 s on 16 vCPUs (Intel Xeon).", "melt, quench and vibrations of the glass with PET-MAD, 6 runs (125 atoms): 2,268 to 2,381 s each on 4 vCPUs (AMD EPYC).", "r²SCAN relaxation of the glass in our DFT code, 6 runs (125 atoms): 158 to 848 s each on 16 vCPUs (Intel Xeon).", "levels of the glass in our DFT code, once with HSE06 and twice with dielectric-dependent PBE0, 6 runs (125 atoms): 310 to 612 s each on 16 vCPUs (AMD EPYC, Intel Xeon).", "melt and quench of the insulator on the channel with PET-MAD, 10 runs (301 atoms): 1,219 to 1,880 s each on 16 vCPUs (AMD EPYC).", "r²SCAN relaxation of the stack in our DFT code, 10 runs (397 atoms): 190 to 647 s each on 16 vCPUs (Intel Xeon)."]}